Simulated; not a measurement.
{"formula": "MgCu5", "space_group": "Cmmm", "property": "orbital make-up of the electronic states", "method": {"name": "r²SCAN, with Löwdin's projections of the states", "program": "our DFT code", "known_error": "In our tests on 61 crystals, our DFT code and VASP agreed within 0.05 eV on a centre and 1 point on a share nine times in ten, but another choice of orbitals often changes a share by 10 to 60% of itself, and typically moves a centre by 0.1 eV, or by 0.3 for an early metal's d and 0.7 for a metal's p."}, "notes": ["Our DFT code projects the states on free atoms' orbitals, made orthogonal by Löwdin's method, and our own script averages over energy, so counts and shares are approximate.", "A shell's centre is the mean energy of the middle 80% of its filled states, over all its element's atoms, and its marks are the means around their 10% and 90% points. Its count includes its share of the bonds, so a formally empty shell has one too.", "Energies are from the Fermi level, and states are counted down to −12 eV. A shell may have gaps between its marks, so its centre is a mean and needn't be a level. Weight in a distant band can pull a mark far out, and the centre too.", "Densities of states are of both spins, and are converged to about 5%, except beside narrow peaks and in dips. Those at the Fermi level are averaged over about 0.1 eV, so beside a steep edge they take in its tail."], "caution": "Some of these results are doubtful; see the notes after them.", "structure": {"cell": {"a": 3.682, "b": 10.939, "c": 3.697}, "sites": [["Mg", "2a", 0, 0, 0], ["Cu", "2c", 0.5, 0, 0.5], ["Cu", "4i", 0, 0.3286, 0], ["Cu", "4j", 0, 0.1722, 0.5]], "relaxed_in": "r²SCAN", "starting_structure": "a calculated one from the Alexandria database"}, "values": {"filled_shells": {"Cu 3d": {"electrons_per_atom": 9.8, "centre_eV": -3.12, "lower_mark_eV": -4.5, "upper_mark_eV": -2.0}}, "states_at_the_fermi_level_per_eV_per_atom": 0.29, "mean_states_per_eV_per_atom_in_ranges_from_the_fermi_level": {"−1.5 to 0 eV": 0.33, "−0.3 to 0 eV": 0.3, "0 to 0.3 eV": 0.29, "0 to 1.5 eV": 0.26}, "shares_at_the_fermi_level_percent": {"Cu 3d": 26, "the rest": 74}, "states_at_the_fermi_level_per_eV_per_atom_of_its_element": {"Cu 3d": 0.09}}, "ground_state": {"method": "r²SCAN", "program": "our DFT code", "energy_above_hull_meV_per_atom": 48, "magnetic_order": "none"}, "notes_on_the_results": {"notes": ["Within 1.5 eV of the Fermi level the density of states, per eV and atom and averaged over about 0.1 eV, is highest (0.45) at −1.40 eV. Within 1.5 eV of the Fermi level it is lowest (0.23) at +0.90 eV.", "The rest of the states lies in shells that aren't named, such as most elements' outer s, or in no orbital, as between the atoms. At the Fermi level it is so large that the named shells are a poor description. Most metals' empty p shells aren't projected on, so their neighbours' counts and shares take in part of that weight."]}, "run_times": {"this_property": ["Our DFT code, r²SCAN single point with density of states (6 atoms, 10×10×10 k-mesh, 6,498-point k-mesh for the density of states): 32 s on 16 vCPUs (Intel Xeon)."]}}